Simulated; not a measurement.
{"formula": "Ca2Ge3O8", "space_group": "C2/m", "property": "point defect", "of": {"defect": "F on O's site", "site": ["O", "4i", 0.3948, 0, 0.5387]}, "method": {"name": "HSE06 supercell at one k-point, with the atoms held where r²SCAN left them after a search in PBEsol, and corrected for its size", "program": "VASP 6.6.1, with our DFT code for the band gap and the permittivities, and pydefect 0.10.1 for the correction"}, "notes": ["Only the nearest neighbours are listed, so longer bonds may be left out.", "The remaining notes are on the crystal's structure and ground state.", "The gap in r²SCAN is typically 20 to 30% too narrow, by our tests."], "caution": "Some of these results are doubtful; see the notes after them.", "structure": {"cell": {"a": 11.143, "b": 5.88, "c": 4.92, "beta": 110.17}, "sites": [["Ca", "4i", 0.2771, 0, 0.8354], ["Ge", "2a", 0, 0, 0], ["Ge", "4h", 0, 0.2642, 0.5], ["O", "4i", 0.0972, 0, 0.4031], ["O", "4i", 0.3948, 0, 0.5387], ["O", "8j", 0.0983, 0.2205, 0.8899]], "relaxed_in": "r²SCAN", "starting_structure": "a calculated one from the Open Quantum Materials Database"}, "values": {"host_band_gap_eV": 5.06, "stable_charges": null, "transition_levels": [{"charges": "+1/-1", "above_valence_band_eV": null, "below_conduction_band_eV": null}]}, "ground_state": {"method": "r²SCAN", "program": "our DFT code", "energy_above_hull_meV_per_atom": 18, "magnetic_order": "none"}, "notes_on_the_results": {"notes": ["Charges from +1 to −1 were calculated, in a supercell of 78 atoms whose images lie 9.8 Å apart. There, at one mean-value k-point, away from Γ, VASP relaxed 14 defect structures with PBEsol, and then, with r²SCAN, the best at each charge that the defect held. A relaxation stops, often at its first step in the second functional, once it is predicted to gain under 4 meV more in the first or 8 meV in the second, and that gain is counted. One that runs out of steps may have up to 50 meV left. The size correction (after Kumagai and Oba) uses a static permittivity of 8.2 to 12.4 by axis. Of three sites it is on the one that is lowest at a charge of +1, by 0.02 and 0.29 eV in PBEsol. Its other charges were started only there, and on another site its levels may differ.", "VASP then ran HSE06 on three of the defect's structures and on the perfect cell, with the atoms held. Those are the states that were stable in r²SCAN or might become so, and the hybrid hasn't tested any other charge. The valence-band top is the perfect cell's highest level, moved by r²SCAN's step from its k-point to the true top, and the gap of 5.1 eV is HSE06's by our DFT code.", "As the Fermi level rises through the gap, the defect's charge seems to go from +1 to −1. (+1/−1) isn't settled: at a charge of 0, the study in r²SCAN, with self-interaction taken out, traps its electron, and the hybrid binds it less than that study does, and by under 0.6 eV if at all, on a structure from that study. Whatever that state's energy, the charges +1 and −1 cross 4.34 eV above the valence-band top and 0.72 eV below the conduction-band bottom, so the donor level is at least that deep. The charge of −1 may not be stable at all, since the state at a charge of 0 may lie lower.", "Counting from the valence-band top, the study from r²SCAN's energies, in the same gap, has (+1/0) at 3.99 eV; (0/−1) unsettled at 4.58 eV. That study's energy at a charge of 0 isn't plain r²SCAN's, whose self-interaction tends to spread a carrier. The trapped electron's energy is taken from its orbital, as calculated in the same structure without that carrier. Not all of that study's levels are settled.", "At a charge of +1, it has 2 Ge at 2.06 Å and 1 Ca at 2.33 Å, where O had 2 Ge at 1.87 Å and 1 Ca at 2.27 Å. At a charge of −1, it has 1 Ge at 1.95 Å and 2 Ca at 2.25 to 2.61 Å, where O had 2 Ge at 1.87 Å and 1 Ca at 2.27 Å (of which 1 Ge is now 2.70 Å away), and lies 1.1 Å off the site.", "With self-interaction taken out, the study in r²SCAN traps an electron 1.07 eV from the conduction-band bottom, at a charge of 0. Methods can differ by half an eV or more on such a carrier, even on one structure.", "These further numbers aren't settled. A state at a charge of 0 isn't counted, since a carrier is bound less than in r²SCAN with its self-interaction taken out. If it is counted, then by HSE06's own states, at +1, 0 and −1, the metastable (+1/0) lies 0.42 eV below the conduction-band bottom.", "HSE06 often makes so wide a gap too narrow, by a few tenths of an eV or, in the widest, by over 2 eV, so levels may lie further from one edge or both than is given, and one just inside the true gap may be missed."], "on_the_method": {"known_error": "Twenty donors' levels were 0.13 eV from measured ones on average, but the eight deeper than 0.1 eV were 0.3 off and the worst 1.2."}}, "run_times": {"this_property": ["Our DFT code, r²SCAN single point (13 atoms, 60 k-points): 5 s on 4 vCPUs (Intel Xeon).", "Our DFT code, HSE06 single point with band energies (13 atoms, 32 k-points, bands at 4 k-points): 42 s on 16 vCPUs (AMD EPYC).", "Our DFT code, r²SCAN single point with band energies (13 atoms, 135 k-points, bands at 4 k-points): 11 s on 4 vCPUs (AMD EPYC).", "Our DFT code, r²SCAN DFPT Γ-point phonons, permittivity and Born charges with their ground state (13 atoms, 60 k-points, further k-points of its own for the field's response): 46 s on 4 vCPUs (Intel Xeon 6975P-C).", "pydefect, finite-size charge corrections, 18 runs: 2 to 5 s each on 4 vCPUs (AMD EPYC), summing to 46 s.", "Its runs, timed or not, include those on the perfect crystal, and the semilocal search for the defect's structures."]}}